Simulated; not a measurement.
{"material": "amorphous Si₉₀Li₁₀ oxide", "nominal_atomic_percent": {"Li": 3.51, "O": 64.91, "Si": 31.58}, "how_its_cells_were_made": "The learned potential PET-MAD-S 1.6 cooled 6 melts of about 101 atoms (starting temperature 4400 to 4500 K) at 120 K/ps, with its pressure corrected to DFT's, to 45% of their starting temperature, and then to 300 K in a few ps. VASP, in r²SCAN+rVV10 without spin, then relaxed each glass's atoms and volume at 0 K. Springs kept the hot anions from pairing. So fast a quench leaves more disorder than a real glass has, and the composition may really crystallise or unmix.", "cell": "Number 1 of 6. One cell's values scatter about the glass's.", "atoms_in_the_cell": {"Li": 4, "O": 66, "Si": 32}, "structure": {"method": "A learned potential's quench, last relaxed in r²SCAN+rVV10 by our DFT code.", "cubic_cell_side_angstrom": 11.216, "positions_angstrom": {"Li": [[6.09, 9.73, 2.64], [7.42, 2.99, 8.49], [5.11, 4.2, 9.87], [7.74, 3.4, 11.04]], "O": [[8.8, 0.04, 6.4], [8.49, 4.43, 1.67], [7.73, 3.73, 4.04], [1.72, 2.42, 7.48], [1.8, 1.89, 1.1], [6.71, 4.85, 10.43], [3.26, 3.73, 3.38], [3.53, 4.68, 5.77], [10.99, 4.31, 7.28], [10.8, 3.11, 1.94], [10.51, 4.93, 0.05], [5.83, 4.12, 2.39], [8.55, 4.94, 8.58], [10.78, 1.45, 11.11], [10.6, 7.21, 4.56], [1.25, 3.39, 5.18], [5.28, 6.38, 4.72], [1.33, 0.08, 8.48], [10.74, 6.27, 8.94], [3.99, 0.5, 4.13], [5.46, 2.87, 8.63], [2.07, 10.02, 3.66], [9.85, 0.17, 9.11], [3.83, 3.55, 0.81], [8.61, 2.41, 9.79], [8.72, 6.69, 10.55], [6.06, 7.31, 2.4], [6.35, 10.63, 0.96], [6.24, 4.48, 6.17], [1.62, 5.71, 4.25], [5.74, 2.3, 4.89], [5.47, 0.55, 9.88], [9.31, 1.47, 4.26], [1.17, 7.69, 2.76], [4.8, 6.31, 7.34], [6.16, 8.84, 4.36], [0.22, 9.48, 9.85], [7.91, 6.81, 4.35], [6.0, 11.05, 5.68], [8.44, 0.39, 0.23], [7.44, 2.13, 1.71], [8.01, 2.56, 6.35], [10.82, 9.8, 7.24], [10.62, 1.92, 6.46], [2.07, 0.21, 5.94], [3.31, 2.06, 10.02], [6.43, 0.37, 3.13], [8.67, 10.82, 2.56], [9.34, 6.17, 6.54], [10.42, 10.34, 4.57], [6.05, 8.63, 6.92], [11.12, 0.62, 2.46], [3.88, 9.5, 5.55], [8.87, 8.67, 5.88], [6.86, 7.01, 8.8], [4.74, 7.36, 0.12], [4.09, 9.87, 11.01], [2.36, 7.99, 10.37], [10.72, 5.6, 2.59], [1.45, 9.51, 1.05], [3.66, 8.46, 2.28], [4.52, 8.32, 8.93], [3.87, 5.84, 2.07], [3.81, 0.84, 7.81], [4.24, 0.95, 0.98], [11.2, 7.43, 0.11]], "Si": [[6.41, 7.27, 4.0], [5.59, 7.55, 8.02], [7.55, 0.44, 1.64], [4.57, 7.23, 1.72], [5.5, 9.52, 5.71], [4.58, 1.63, 9.02], [3.91, 8.4, 10.4], [11.13, 10.53, 8.67], [2.97, 10.67, 4.83], [2.09, 8.95, 2.45], [10.13, 4.51, 1.57], [9.18, 1.52, 5.87], [0.99, 8.64, 10.96], [5.57, 0.77, 4.4], [4.22, 4.27, 2.2], [9.93, 5.4, 7.83], [4.94, 5.43, 6.01], [2.41, 4.36, 4.63], [9.9, 0.18, 3.43], [9.35, 1.14, 10.34], [7.64, 5.85, 9.65], [0.42, 6.52, 3.54], [9.18, 7.2, 5.32], [0.53, 3.06, 6.61], [10.3, 6.36, 10.52], [3.23, 2.08, 0.42], [0.2, 1.74, 1.32], [9.77, 10.0, 6.04], [2.24, 0.88, 7.43], [7.36, 3.56, 2.48], [6.92, 3.27, 5.37], [5.08, 11.1, 0.08]]}}, "density": {"method": "The volume that VASP's r²SCAN+rVV10 gave after the learned potential's quench.", "known_error": "It was 4% from the measured density (root mean square) in 45 oxide glasses and dense films.", "g_per_cm3": 2.33}, "thermal_conductivity": {"method": "Calculated by the harmonic theory of Allen and Feldman, in r²SCAN+rVV10 without spin, by our plane-wave PAW DFT code. That relaxed the cell's atoms again at its volume, to 0.003 eV/Å, and found its force constants by perturbation theory, at 500 eV and Γ. They were interpolated to 4×4×4 wavevectors, with the long-ranged forces of the Born charges. A mode's diffusivity sums its couplings to the others by the heat flux, and we gave that sum's delta function a Gaussian's standard deviation of 1.5 meV, which is four spacings of the lower half of the modes. The modes have Bose–Einstein statistics, and the structure is frozen at every temperature. Anharmonicity, the long free paths of sound waves, any electrons' heat and a film's interfaces are left out.", "known_error": "It usually reads low, and it failed its check on films. For about 55 bulk oxide glasses at room temperature, it gave a median 0.8 of the measured value, and 0.65 to 1.1 for eight in ten. About a quarter of those were measured as diffusivities, which we multiplied by our own heat capacities. For 19 oxide and nitride films the median was 0.8 too, but that range was 0.5 to 1.6, and it predicted the changes between one laboratory's films no better than assuming none. In–Zn and In–Ga–Zn oxides read 0.45 to 0.75, and no oxide of Hf or Zr could be checked. Other temperatures are nearly unchecked, and the cold values can be much lower still, as Si₃N₄'s was at 100 K.", "cautions": ["Some of these results are doubtful; see the notes after them."], "at_300_k_w_per_m_k": 1.05, "along_x_y_and_z_at_300_k_w_per_m_k": [1.18, 0.961, 1.0], "by_temperature_w_per_m_k": {"100 K": 0.519, "150 K": 0.726, "200 K": 0.869, "250 K": 0.973, "300 K": 1.05, "400 K": 1.16, "500 K": 1.22, "600 K": 1.26}, "notes_on_the_results": {"cautions": ["In this cell, some interpolated modes away from Γ are imaginary, and are left out."]}}, "dielectric_response": {"method": "Perturbation theory in r²SCAN+rVV10 by our DFT code, on a shifted 2×2×2 mesh, with the ions' part from the harmonic modes at Γ. One soft mode can dominate that part in a cell.", "known_error": "These weren't themselves checked against measurements. In 356 oxide cells both constants were a median 2% above those of a method in VASP, whose static constant erred by about 25% against measured oxides. That one was 1.6 to 1.8 times too high for five of nine films with much La or Zr, and only 0.4 to 0.6 of the four highest measured constants, those of Nb₂O₅, SrTa₂O₆, LaLuO₃ and a bismuth borate.", "electronic_dielectric_constant": 2.23, "static_dielectric_constant": 5.13, "mean_born_charges_e": {"Li": 1.04, "O": -1.63, "Si": 3.23}}, "run_times": ["r²SCAN+rVV10 relaxation, perturbation theory with a field and Allen–Feldman sums in our DFT code (102 atoms): 390 s on 16 vCPUs (AMD EPYC)."]}